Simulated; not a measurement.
{"formula": "CdAlBiTe", "space_group": "R3m", "property": "dielectric response", "method": {"name": "r²SCAN perturbation theory for the field, and r²SCAN+rVV10 finite displacements for the vibrations, at 0 K", "program": "dft", "known_error": "In our tests against measurements, in r²SCAN, electronic permittivities of main-group and closed-shell compounds were typically 4% too high (65 crystals), and static ones under 20 were 4% off (85, mostly measured at room temperature)."}, "notes": ["In our tests on crystals that have gaps under 1.5 eV and no Pb or Bi, the electronic permittivity was up to 40% off.", "The indices and the reflectance, at normal incidence, hold well below the gap and above the vibrations, and the polarisability is by Clausius and Mossotti's relation. A single permittivity is a mean over directions, and the single index and the reflectance follow from the mean electronic permittivity. The principal indices are listed lowest first, and the birefringence is their spread.", "Tensors have x along a and y in the plane of a and b, and a Born tensor is that of the atom at its site's listed position, with a row for each direction of the field.", "The listed frequencies are harmonic, at Γ and transverse, with each degenerate set given once. Stability away from Γ wasn't calculated.", "The static permittivity is for a cell that keeps its shape, so it leaves out any part from a piezoelectric strain.", "The remaining notes are on the crystal's structure and ground state.", "Without spin–orbit coupling, the gap in r²SCAN+rVV10 of a compound of Pb, Bi or Po can be far wider than the real one, as it is in PbTe and Bi₂Te₃.", "With spin–orbit coupling a gap in r²SCAN+rVV10 is usually too narrow, so it needn't be nearer the real one than the gap without."], "caution": "Some of these results are doubtful; see the notes after them.", "structure": {"cell": {"a": 4.522, "c": 22.387}, "sites": [["Cd", "3a", 0, 0, 0], ["Al", "3a", 0, 0, 0.4989], ["Bi", "3a", 0, 0, 0.1271], ["Te", "3a", 0, 0, 0.6175]], "relaxed_in": "r²SCAN+rVV10", "starting_structure": "a calculated one, made by putting other elements into a structure from the Materials Project or the Crystallography Open Database and relaxing it with the learned potential PET-OMat"}, "values": {"static_permittivity": 13.9, "electronic_permittivity": 11.4, "ionic_permittivity": 2.43, "refractive_index": 3.38, "principal_refractive_indices": [3.291, 3.427, 3.427], "birefringence": 0.136, "reflectance_below_the_gap": 0.296, "electronic_polarisability_Å3_per_formula_unit": 24.5, "static_permittivity_tensor": [[13.9, 0, 0], [0, 13.9, 0], [0, 0, 13.7]], "electronic_permittivity_tensor": [[11.7, 0, 0], [0, 11.7, 0], [0, 0, 10.8]], "born_charges_e": [{"site": "Cd", "mean": 2.17, "tensor": [[2.03, 0, 0], [0, 2.03, 0], [0, 0, 2.46]]}, {"site": "Al", "mean": 2.04, "tensor": [[2.06, 0, 0], [0, 2.06, 0], [0, 0, 2.0]]}, {"site": "Bi", "mean": -1.69, "tensor": [[-1.95, 0, 0], [0, -1.95, 0], [0, 0, -1.18]]}, {"site": "Te", "mean": -2.53, "tensor": [[-2.15, 0, 0], [0, -2.15, 0], [0, 0, -3.29]]}], "infrared_active_frequencies_cm-1": [30, 116, 138, 142, 282, 301], "permittivity_that_each_adds": [0.03, 0.33, 0.87, 0.37, 0.57, 0.27], "other_optical_frequencies_cm-1": [], "highest_polar_longitudinal_frequency_cm-1": 312}, "ground_state": {"method": "r²SCAN+rVV10", "program": "dft", "energy_above_hull_meV_per_atom": 13, "magnetic_order": "none"}, "notes_on_the_results": {"notes": ["Of the 2.43 that the ions add to the mean permittivity, 0.87 comes from the vibration at 138 cm⁻¹ (kinetic energy 51% Te and 48% Cd), 0.57 from that at 282 cm⁻¹ (89% Al and 11% Bi) and 0.37 from that at 142 cm⁻¹ (70% Cd and 30% Bi). The lowest vibration that adds 0.1 or more is at 116 cm⁻¹ (65% Te and 25% Bi), and adds 0.33. The polar vibrations' mean frequency, weighted by what each adds and taken over inverse squares, is 156 cm⁻¹. That leaves out those under 116 cm⁻¹, which together add only 0.03.", "The lowest optical vibration's kinetic energy is 45% Bi, 28% Cd and 22% Te, and the highest one's 91% Al.", "Spin–orbit coupling closes the gap in r²SCAN+rVV10, so these values, which leave it out, may be far off."]}, "run_times": {"this_property": ["r²SCAN+rVV10 finite-difference Γ-point phonons with their ground state (4 atoms, 256 k-points): 50 s on 16 vCPUs (AMD EPYC).", "r²SCAN DFPT permittivity and Born charges with their ground state (4 atoms, 256 k-points, 2,592-point k-mesh for the field's response in a reduced basis): 5.3 min on 16 vCPUs (AMD EPYC).", "Together these used 98 vCPU-minutes."]}}